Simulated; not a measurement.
{"formula": "BiB3O6", "space_group": "C2", "property": "a first look at the mean thermal expansion and, from orthorhombic up, each axis's", "method": {"name": "quasi-harmonic phonons in a learned potential, starting from the crystal as relaxed in r²SCAN", "program": "the learned potential PET-OMat", "settings": {"potential": "PET-OMat"}, "run_in": "PET-OMat", "by_quantity": ["bulk modulus: PET-OMat, Reuss's bound at 300 K, on a structure that the potential relaxed and DFT didn't", "Grüneisen parameter: PET-OMat, quasi-harmonic to first order, on a structure that the potential relaxed and DFT didn't, at 300 K", "heat capacity: PET-OMat, quasi-harmonic to first order, at constant pressure, on a structure that the potential relaxed and DFT didn't, at 300 K", "linear thermal expansion: PET-OMat, quasi-harmonic to first order, on a structure that the potential relaxed and DFT didn't, at 300 K; a mean over directions", "mean linear thermal expansion: PET-OMat, quasi-harmonic to first order, on a structure that the potential relaxed and DFT didn't; a mean over directions"], "in_general": "The potential, not DFT, relaxes the crystal, whose phonons are calculated with it pulled and pushed. Grüneisen's relation gives the expansion, at the volume of 0 K. A potential's phonons can change erratically with strain. Which axis expands most is often wrong. The potential gives the forces and stresses. Our own scripts relax the crystal and take its compliance and force constants by finite differences, phonopy interpolates those, and the scripts sum over the modes.", "caveats": ["This first-order formula was chosen here over the full quasi-harmonic one because it matched measured expansions better, and this crystal may have been among those compared."]}, "values": {"mean_linear_thermal_expansion_at_300_K_by_a_learned_potential_in_10⁻⁶/K": -12.3, "mean_linear_thermal_expansion_from_300_to_1000_K_by_a_learned_potential_in_10⁻⁶/K": -11.1, "mean_Grüneisen_parameter_at_300_K_by_a_learned_potential": -0.73, "thermal_pressure_coefficient_at_300_K_by_a_learned_potential_in_MPa/K": -1.42, "Reuss_bulk_modulus_at_300_K_by_a_learned_potential_in_GPa": "39.3 (and 38.8 at 0 K without vibrations)", "heat_capacity_at_constant_pressure_at_300_K_by_a_learned_potential_in_J/(K·mol_of_atoms)": 14.6, "thermal_expansion_along_a_at_300_K_by_a_learned_potential_in_10⁻⁶/K": null, "thermal_expansion_along_b_at_300_K_by_a_learned_potential_in_10⁻⁶/K": null, "thermal_expansion_along_c_at_300_K_by_a_learned_potential_in_10⁻⁶/K": null}, "structure": {"cell": {"a": 7.09, "b": 5.077, "c": 6.545, "beta": 105.25}, "sites": [["Bi", "2a", 0, 0, 0], ["B", "2b", 0, 0.7144, 0.5], ["B", "4c", 0.2485, 0.5585, 0.3052], ["O", "4c", 0.0927, 0.8894, 0.6829], ["O", "4c", 0.1477, 0.5486, 0.4519], ["O", "4c", 0.2084, 0.7034, 0.1227]], "relaxed_in": "r²SCAN", "starting_structure": "a measured one from the Crystallography Open Database"}, "notes_on_the_results": {"notes": ["Thermal expansion, quasi-harmonic to first order, in the learned potential PET-OMat, which learned PBE. The potential itself relaxed the crystal, to 12.33 Å³ per atom (8% more than in r²SCAN, with b 11% longer), and every value here is for that structure, which DFT didn't relax. The phonons are on a dense mesh, with the crystal pulled and pushed a little. This tool gives the axes only where the symmetry is clearly orthorhombic or higher. It leaves out electrons, spins, defects, melting and other changes of phase, and any anharmonicity beyond the modes' shift with strain.", "Structure as PET-OMat, and not DFT, relaxed it: {\"group\": \"C2\", \"cell\": {\"a\": 6.833, \"b\": 5.643, \"c\": 6.649, \"beta\": 105.87}, \"sites\": [[\"Bi\", \"2a\", 0, 0, 0], [\"B\", \"2b\", 0, 0.7623, 0.5], [\"B\", \"4c\", 0.2526, 0.5943, 0.306], [\"O\", \"4c\", 0.0965, 0.9194, 0.6834], [\"O\", \"4c\", 0.1567, 0.6118, 0.4574], [\"O\", \"4c\", 0.2217, 0.7256, 0.1248]]} Neighbours: Bi has 6 O (2 at 2.17, 2 at 2.41 and 2 at 2.61 Å). B1 has 4 O (2 at 1.45 and 2 at 1.51 Å). B2 has 3 O (1 at 1.35, 1 at 1.38 and 1 at 1.42 Å). O1 has 2 B at 1.42 and 1.51 Å (127° apart) and 1 Bi at 2.41 Å. O2 has 2 B at 1.35 and 1.45 Å (136° apart). O3 has 1 B at 1.38 Å and 2 Bi at 2.17 and 2.61 Å.", "At 300 K the mean linear coefficient is −12.3 × 10⁻⁶/K. The mean coefficient is −10.7 at 100 K, −12.6 at 200 K, −11.9 at 400 K, −11.4 at 500 K, −10.9 at 700 K, −10.5 at 1000 K and −10.3 at 1300 K, and averages −11.1 from 300 to 1000 K. The modes and the stiffness are kept as at 0 K, so a real crystal's coefficient usually rises further when hot.", "At 300 K the coefficient is the mean Grüneisen parameter, −0.73, times the heat capacity, 1.94 J/(K cm³), over three times the bulk modulus, 38.3 GPa by Reuss's bound, all at the volume that zero-point motion gives at 0 K. The first two multiply to the thermal pressure coefficient, by which the pressure rises at fixed volume: −1.42 MPa/K.", "The lowest third of the modes, at 155 cm⁻¹ on average and with 62% of their kinetic energy on O, have a Grüneisen parameter of −1.51, and add −13.9 × 10⁻⁶/K to the mean coefficient. For the middle third (521 cm⁻¹, 71% on O) those are 0.17 and 1.0, and for the highest (1070 cm⁻¹, 53% on B) 0.32 and 0.6.", "Modes with a negative Grüneisen parameter, which stiffen as the crystal swells, take 14.6 × 10⁻⁶/K from the mean coefficient, which is more than the rest adds. They lie at 132 cm⁻¹ on average, with 59% of their kinetic energy on O.", "Zero-point motion changes the static crystal's volume by +0.41%, and warming to 300 K by a further −0.90%. That takes the bulk modulus from the static crystal's 38.8 GPa to 39.3. The heat capacity at 300 K is 14.5 J/(K·mol of atoms) at constant volume, and 14.6 at constant pressure."]}, "run_times": {"this_calculation": ["The learned potential PET-OMat, relaxation (10 atoms): 11 s on 4 vCPUs (AMD EPYC).", "The learned potential PET-OMat, relaxation, and quasi-harmonic phonons in supercells (10-atom unit cell): 90 s on 4 vCPUs (AMD EPYC).", "Together these used 6.7 vCPU-minutes."]}}